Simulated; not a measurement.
{"formula": "NdB3O6", "space_group": "C2/c", "property": "point defect", "of": {"defect": "Be on B's site", "site": ["B", "4e", 0, 0.7791, 0.25]}, "method": {"name": "r²SCAN supercell at one k-point, searched from several starting structures in PBEsol, corrected for its size, and set against HSE06's band edges", "program": "VASP 6.6.1, with our DFT code for the band edges and the permittivity, and pydefect 0.10.1 for the correction", "known_error": "Twenty-four acceptors' levels were 0.26 eV from measured ones on average, and mostly too deep, and localised holes were up to 0.8 eV too deep; formation energies were 0.5 eV off for Schottky and Frenkel pairs, nearly all in halides, and a like calculation of neutral oxygen vacancies was 0.8 eV off."}, "notes": ["Charges from +1 to −1 were calculated, in a supercell of 80 atoms whose images lie 9.8 Å apart. There, at one mean-value k-point, away from Γ, VASP relaxed nine defect structures with PBEsol, and then, with r²SCAN, the best at each charge that the defect held. A relaxation stops, often at its first step in the second functional, once it is predicted to gain under 4 meV more in the first or 8 meV in the second, and that gain is counted. One that runs out of steps may have up to 50 meV left. The size correction (after Kumagai and Oba) uses a static permittivity of 7.7 to 8.6 by axis. Of two sites it is on the one that is lowest at a charge of −1, by 0.81 eV in PBEsol. Its other charges were started only there, and on another site its levels may differ.", "Aligned by the mean electrostatic potential, HSE06's valence-band top lies 0.86 eV below r²SCAN's, and its conduction-band bottom 0.28 eV above r²SCAN's, whose gap is 6.24 eV with the supercell's settings. The 4f electrons of Nd are held in the core, so any band edge, level or trapping that they would bring is left out. Unless it is said below, a deep level stays put while those edges move, so its depth changes by that edge's shift.", "The remaining notes are on the crystal's structure and ground state.", "A real form can lie above another if it is made at high pressure or temperature. DFT can also misrank two forms, as r²SCAN puts rutile above anatase, and hcp Co above bcc.", "Nd is calculated as trivalent, with its 4f electrons held in the core, so their moment and levels are left out. Its PAW file is pslibrary's, regenerated with an added f projector that was set by agreement with VASP.", "The gap in r²SCAN is usually too narrow, but the 4f levels that are left out, above all Pr's and Tb's, can really lie inside a wide gap, and make the real one narrower still."], "caution": "Some of these results are doubtful; see the notes after them.", "values": {"host_band_gap_eV": 7.38, "stable_charges": [0, -1], "further_charges_may_be_stable": true, "transition_levels": [{"charges": "0/-1", "above_valence_band_eV": 1.33, "below_conduction_band_eV": 6.05, "kind": "hole localised at the defect"}], "formation_energy_with_fermi_level_at_valence_band_top_eV": {"0": 1.46, "-1": 2.79}, "formation_energy_with_fermi_level_in_mid_gap_eV": -0.9, "growth_for_these_energies": {"favours_the_defect": "most", "chemical_potentials_from_elements_at_0_K_eV": {"Be": -4.86, "B": -4.86}, "in_equilibrium_with": ["O₂ gas at 1000 K and 1 bar", "solid Nd₂B₄O₉ (structure by analogy)", "solid BeO from the Materials Project"]}, "unpaired_electrons": {"0": 1, "-1": 0}, "capture_of_a_carrier": {"charge_before": 0, "captures": "electron", "zero_phonon_line_eV": 6.06, "relaxation_energy_eV": 1.18, "mean_phonon_energy_meV": 104, "huang_rhys_factor": 11.4, "classical_barrier_to_nonradiative_capture_eV": 5.04, "emission_peak_if_radiative_eV": 4.88, "emission_width_at_300_K_eV": 0.84}}, "structure": {"cell": {"a": 9.8, "b": 8.102, "c": 6.37, "beta": 126.56}, "sites": [["Nd", "4e", 0, 0.1984, 0.25], ["B", "4e", 0, 0.7791, 0.25], ["B", "8f", 0.2254, 0.433, 0.0839], ["O", "8f", 0.1022, 0.3123, 0.9926], ["O", "8f", 0.1056, 0.1118, 0.712], ["O", "8f", 0.2006, 0.4121, 0.5009]], "relaxed_in": "r²SCAN", "starting_structure": "a measured one from the Crystallography Open Database"}, "ground_state": {"method": "r²SCAN", "program": "our DFT code", "energy_above_hull_meV_per_atom": 11, "magnetic_order_without_4f_moments": "none"}, "notes_on_the_results": {"notes": ["At the level (0/−1) the hole is localised on a single O (one with 1 B, 1 Be and 1 Nd neighbours). Its energy is taken from the orbital that it empties, in the distorted cell with that orbital filled, since r²SCAN would spread it out, and moves with the valence-band top from r²SCAN to HSE06. It isn't known whether the defect can turn positive, since no starting structure put a second hole into the first one's distortion.", "At a charge of −1, it has 4 O at 1.57 to 1.64 Å, where B had 4 O at 1.45 to 1.49 Å. At a charge of 0 the defect has the localised hole. 68% of its orbital is on one O, with 20% in all on two more O nearby. The first O's bond to B, of 1.35 Å, lengthens by 0.03 Å, its bond to Be, of 1.57 Å, lengthens by 0.09 Å, and its bond to Nd, of 2.44 Å, lengthens by 0.20 Å.", "At a charge of 0 the defect can capture an electron from the conduction-band bottom, which frees 6.06 eV. The atoms then move, by 2.6 amu^½ Å in mass-weighted distance, and give 1.18 eV to phonons, so the emission peaks at 4.88 eV. Of that relaxation, 0.41 eV is the correction for the cell's size, mostly for the ions' polarisation beyond it. The motion and its forces are only those within the cell. By the forces that set off that motion, the phonons' mean energy is 104 meV, and so the Huang–Rhys factor is 11. That makes the band 0.82 eV wide at half its height in the cold, and 0.84 eV at 300 K. The two states' parabolas cross 5.0 eV up, which is the classical barrier to capture without light. Any error in HSE06's gap passes into these energies. Stiff modes rule the phonons' mean energy, so the Huang–Rhys factor is a lower bound. The electron is taken from its band's edge, though by this method it first traps itself in this crystal, by 1.26 eV, which would lower the zero-phonon line by as much. In our tests in GaN, this method's emission peaks were 0.15 to 0.9 eV too low.", "By this method a hole also traps itself in the perfect crystal, by 0.61 eV, so no more than the rest of its depth binds it to the defect.", "O₂ is taken as no richer than at 1000 K and 1 bar, and all else is at 0 K. With the Fermi level less than 4.59 eV below the conduction-band bottom its energy is below zero, so it would form until it had pushed the Fermi level back.", "Only the nearest neighbours are listed, so longer bonds may be left out. HSE06 often makes so wide a gap too narrow, by a few tenths of an eV or, in the widest, by over 2 eV, so levels may lie further from one edge or both than is given, and one just inside the true gap may be missed. The edges' error also passes into the formation energies of charged states, and of those with a shallow or localised carrier.", "The remaining notes are on the crystal's structure and ground state.", "The crystal lies 11 meV per atom above another structure of this formula, one from the Materials Project in space group Pnma."]}, "run_times": {"this_property": ["Our DFT code, r²SCAN single point (20 atoms, 48 k-points): 6 s on 4 vCPUs (AMD EPYC).", "Our DFT code, HSE06 single point with band energies (20 atoms, 3×3×3 k-mesh, bands at 5 k-points): 58 s on 16 vCPUs (AMD EPYC).", "Our DFT code, r²SCAN single point with band energies (20 atoms, 100 k-points, bands at 4 k-points): 16 s on 4 vCPUs (AMD EPYC).", "Our DFT code, r²SCAN DFPT Γ-point phonons, permittivity and Born charges with their ground state (20 atoms, 48 k-points): 4.6 min on 16 vCPUs (AMD EPYC).", "pydefect, finite-size charge corrections, 16 runs: 2 to 7 s each on 4 vCPUs, summing to 45 s.", "Its runs, timed or not, include those on the perfect crystal, and any on an element, but not those behind its hull of competing phases."]}}